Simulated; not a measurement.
{"molecule": "V(NH2)", "what": "How amidovanadium ionises, takes up an electron and breaks into ions, in the gas", "formula": "H2NV", "ligands": {"NH2": "amido"}, "about": "Each species is calculated as one molecule in vacuum, in its lowest form found. Molecules are chosen to fill series, and some have never been made.", "series": ["The ions of M(NH2), in the gas", "The ions of VX, in the gas", "The ions of V(NH2)ₙ, in the gas", "Ions by the loss of NH2 from M(NH2), in the gas", "Ions by the loss of X from VX, in the gas", "Ions by the loss of NH2 from V(NH2)ₙ, in the gas"], "method": {"program": "PySCF 2.15.1, with density fitting. Our own code converges most of its orbitals, by direct minimisation, moves the atoms, and does some of its sums in a faster order.", "structures": "Relaxed in ωB97X-D3(BJ) and def2-TZVP (def2-SVP on C and H past 12 atoms), with core potentials beyond Kr, and with diffuse s and p functions for an anion. Differences of its forces gave the harmonic vibrations. Hirshfeld's charges and spins rest on spherical, spin-restricted Hartree–Fock atoms in their ground configurations, with fractional fillings.", "search": "A neutral's shapes, conformers and spins were searched with the learned potential OrbMol-v2, and then with DFT. Each ion was relaxed in its likely spins, first in def2-SVP, from the neutral's structure, from forms that the potential proposed and, with up to 8 atoms, from stretched and bent ones. It's the lowest form that any start reached, even if its bonds changed. Other isomers weren't searched for, and may lie lower.", "energies": "Differences of single points on those structures, with all electrons and scalar relativity (X2C), in x2c-TZVPPall with diffuse s, p and d functions (on H, x2c-TZVPall with a diffuse s). Each electronic state is the lowest found in ωB97X-D3(BJ), and the other methods start from it. Open shells are unrestricted, and so is a singlet where that was found to lower it. The main method is ωB97M-V, whose VV10 term is added after convergence, and B2GP-PLYP is a double hybrid. Each species has the spin that is lowest in ωB97M-V, unless all three other functionals put another lower. PBE0, and r²SCAN more so, tend to spread a hole or an extra electron too widely, which makes such ions too stable. An anion counts only if it holds its electron, in ωB97M-V and at its own structure, since the energy of one that doesn't depends on the basis.", "CCSD(T)": "On BHandHLYP's determinant of the same state, in x2c-QZVPPall with diffuse s to f functions (on H, x2c-TZVPPall with diffuse s and p). The empty orbitals are cut to the natural ones with fillings over about 10⁻⁴, and MP2 adds the rest. The valence is correlated, with the outer core of groups 1 to 12 and the filled d shell of groups 13 and 14. It isn't extrapolated to a complete basis.", "shared_terms": "Every method's value includes the same spin–orbit shift, from two-component X2C with Boettger's screening, in a split-valence basis, with 30% exact and 70% non-collinear Slater exchange, whose spin part is scaled where a transition metal's spin would otherwise change. In tests that scaling itself lowered a state by up to 0.14 eV (2% of an ionisation energy), and which states had it isn't recorded. The shift can also miss much of a degenerate level's lowering, which matters most in small radicals of heavy metals. Adiabatic values and thresholds are for 0 K, with the same unscaled zero-point energies. Vertical ones have none. An affinity is positive where the anion lies below the neutral.", "neutrals_whose_search_was_refined_in_PBE0-D3(BJ)_in_dft": ["NH2"]}, "checks_against_measurements": ["On 24 measured vertical ionisation energies of transition metals' compounds (d⁰ and d¹⁰ halides and oxides, metallocenes and two carbonyls), ωB97M-V is off by a mean of 0.22 eV (2.3%), which passes the limit of 5% that was set beforehand, as do its trends. It had no case like this one, so this counts as unchecked.", "On 23 measured adiabatic ionisation energies of transition metals' compounds (small oxides, carbonyls, Cp compounds and three monofluorides), ωB97M-V is off by a mean of 0.22 eV (2.9%), which passes the limit of 5% that was set beforehand, as do its trends. It had no case like this one, so this counts as unchecked.", "On 36 measured adiabatic electron affinities of transition metals' compounds (mostly oxides and carbonyls, with only two halides), ωB97M-V is off by a mean of 0.20 eV (9.8%), which passes the limit of 12% that was set beforehand, as do its trends. It had no case like this one, so this counts as unchecked.", "On 14 measured vertical detachment energies (two thirds of them of metal halides' closed-shell anions), ωB97M-V is off by a mean of 0.13 eV (2.7%), but that is too few to judge. It gave no value for 1 more. Its mean signed error is -2.0%, and its largest is 0.22 eV. Its differences between related molecules are 17% off, and 5 of the 5 that are clearly not zero have the right sign. The other methods' mean errors are PBE0-D3(BJ) 11.1% on 14, r²SCAN-D4 15.0% on 14, B2GP-PLYP-D3(BJ) 5.4% on 14, CCSD(T) 1.2% on 14.", "On 16 measured thresholds of dissociative ionisation (of halomethanes, three hydrides and three carbonyls), ωB97M-V is off by a mean of 0.25 eV (2.1%), which passes the limit of 3% that was set beforehand, as do its trends. It had no case like this one, so this counts as unchecked.", "Vertical affinities and the other thresholds have no check of their own."], "check_of_the_search": "120 of these molecules, of up to 25 atoms, were drawn at random and calculated again from other starts, with twice the search. Of 63 main-group ones, 59 kept their ionisation energies and adiabatic affinity within 0.05 eV (about 0.5% of an ionisation energy), and in 1 a value changed by over 0.2 eV or only one search found the ion. Of 57 with a transition metal, 54 kept their ionisation energies and adiabatic affinity within 0.05 eV (about 0.5% of an ionisation energy), and in none a value changed by over 0.2 eV or only one search found the ion.", "check_in_a_second_code": "Psi4 1.11 repeated ωB97M-V's single points for 56 small molecules drawn at random, from its own first guess and with no search for the electronic state. Of 99 adiabatic ionisation energies and affinities, 88 agree within 0.02 eV (about 0.2% of an ionisation energy, or 1% of an affinity), and 9 differ by over 0.1 eV. In 8 of those Psi4's total energies are the higher, as they would be if it stopped in a higher state. The median difference is 0.3 meV. ", "doubts": ["Some of these results are doubtful; see the notes after them."], "ionisation": {"vertical_ionisation_energy": {"eV": {"ωB97M-V": 6.51, "PBE0-D3(BJ)": 6.65, "r²SCAN-D4": 6.71, "B2GP-PLYP-D3(BJ)": 6.49, "CCSD(T)": 6.57}, "agreement": "They agree on its sign, and span 0.22 eV (3% of ωB97M-V's).", "of_which_eV": {"spin–orbit": 0.0}}, "adiabatic_ionisation_energy": {"eV": {"ωB97M-V": 6.48, "PBE0-D3(BJ)": 6.63, "r²SCAN-D4": 6.69, "B2GP-PLYP-D3(BJ)": 6.47, "CCSD(T)": 6.56}, "agreement": "They agree on its sign, and span 0.22 eV (3% of ωB97M-V's).", "of_which_eV": {"zero-point": 0.02, "spin–orbit": 0.0}}, "the_ion's_relaxation_from_the_neutral's_structure_in_ωB97M-V_eV": -0.04, "the_orbital_that_is_emptied_in_ωB97M-V": {"percent_on": {"V 4s": 71, "V 3d": 25}, "rms_radius_Å": 1.8, "without_that_electron_it_is_a": "quartet"}}, "attachment": {"vertical_electron_affinity": {"eV": {"ωB97M-V": 0.58, "PBE0-D3(BJ)": 0.42, "r²SCAN-D4": 0.37, "B2GP-PLYP-D3(BJ)": 0.54, "CCSD(T)": 0.71}, "agreement": "They agree on its sign, and span 0.34 eV (59% of ωB97M-V's).", "of_which_eV": {"spin–orbit": 0.0}}, "adiabatic_electron_affinity": {"eV": {"ωB97M-V": 0.61, "PBE0-D3(BJ)": 0.44, "r²SCAN-D4": 0.38, "B2GP-PLYP-D3(BJ)": 0.58, "CCSD(T)": 0.74}, "agreement": "They agree on its sign, and span 0.36 eV (59% of ωB97M-V's).", "of_which_eV": {"zero-point": 0.02, "spin–orbit": 0.0}}, "anion's_vertical_detachment_energy": {"eV": {"ωB97M-V": 0.62, "PBE0-D3(BJ)": 0.46, "r²SCAN-D4": 0.4, "B2GP-PLYP-D3(BJ)": 0.59, "CCSD(T)": 0.75}, "agreement": "They agree on its sign, and span 0.35 eV (56% of ωB97M-V's).", "of_which_eV": {"spin–orbit": 0.0}}, "the_ion's_relaxation_from_the_neutral's_structure_in_ωB97M-V_eV": -0.02, "the_extra_electron's_orbital_in_the_relaxed_anion_in_ωB97M-V": {"percent_on": {"V 4s": 74, "beyond the free atoms' filled and partly filled shells": 20}, "rms_radius_Å": 2.8, "without_that_electron_it_is_a": "quintet"}}, "breaking": {"a_threshold_is": "The least energy that an electron has to bring, for two parts at rest in their lowest forms. An ion can appear later than that, since no barrier or rate of breaking is calculated, and attachment happens only at the molecule's resonances, which aren't calculated either. A negative threshold means that the step gives out energy. To break a bond into neutrals or an ion pair, an electron usually has to excite the molecule first, which can take several eV more than the energy given. Only the breaks that are listed were calculated, and another, such as one within a ligand or the loss of H2 or HX, may need less.", "breaks": [{"parts": [{"species": "V", "name": "vanadium atom", "spins": {"V": "quartet", "V⁺": "quintet", "V⁻": "quintet"}, "in_ωB97M-V_eV": {"adiabatic ionisation energy": 6.62, "adiabatic electron affinity": 0.45}}, {"species": "NH2", "name": "amino radical", "spins": {"NH2": "doublet", "NH2⁺": "triplet", "NH2⁻": "singlet"}, "in_ωB97M-V_eV": {"adiabatic ionisation energy": 11.11, "adiabatic electron affinity": 0.67}}], "thresholds": [{"bond dissociation energy at 0 K": "V(NH2) → V + NH2", "eV": {"ωB97M-V": 3.33, "PBE0-D3(BJ)": 3.79, "r²SCAN-D4": 3.96, "B2GP-PLYP-D3(BJ)": 3.24, "CCSD(T)": 3.36}, "agreement": "They agree on its sign, and span 0.72 eV (22% of ωB97M-V's).", "of_which_eV": {"zero-point": -0.12, "spin–orbit": -0.03}}, {"dissociative ionisation": "e⁻ + V(NH2) → V⁺ + NH2 + 2 e⁻", "eV": {"ωB97M-V": 9.95, "PBE0-D3(BJ)": 10.15, "r²SCAN-D4": 10.33, "B2GP-PLYP-D3(BJ)": 9.91, "CCSD(T)": 10.22}, "agreement": "They agree on its sign, and span 0.42 eV (4% of ωB97M-V's).", "of_which_eV": {"zero-point": -0.12, "spin–orbit": 0.0}, "dissociation_energy_of_V(NH2)⁺_into_these_in_ωB97M-V_eV": 3.47}, {"dissociative ionisation": "e⁻ + V(NH2) → V + NH2⁺ + 2 e⁻", "eV": {"ωB97M-V": 14.44, "PBE0-D3(BJ)": 14.88, "r²SCAN-D4": 15.04, "B2GP-PLYP-D3(BJ)": 14.32, "CCSD(T)": 14.49}, "agreement": "They agree on its sign, and span 0.72 eV (5% of ωB97M-V's).", "of_which_eV": {"zero-point": -0.18, "spin–orbit": -0.03}, "dissociation_energy_of_V(NH2)⁺_into_these_in_ωB97M-V_eV": 7.95}, {"dissociative attachment": "e⁻ + V(NH2) → V⁻ + NH2", "eV": {"ωB97M-V": 2.87, "PBE0-D3(BJ)": 2.99, "r²SCAN-D4": 3.05, "B2GP-PLYP-D3(BJ)": 2.91, "CCSD(T)": 2.99}, "agreement": "They agree on its sign, and span 0.18 eV (6% of ωB97M-V's).", "of_which_eV": {"zero-point": -0.12, "spin–orbit": 0.0}, "dissociation_energy_of_V(NH2)⁻_into_these_in_ωB97M-V_eV": 3.49}, {"dissociative attachment": "e⁻ + V(NH2) → V + NH2⁻", "eV": {"ωB97M-V": 2.66, "PBE0-D3(BJ)": 3.25, "r²SCAN-D4": 3.42, "B2GP-PLYP-D3(BJ)": 2.59, "CCSD(T)": 2.64}, "agreement": "They agree on its sign, and span 0.83 eV (31% of ωB97M-V's).", "of_which_eV": {"zero-point": -0.13, "spin–orbit": -0.03}, "dissociation_energy_of_V(NH2)⁻_into_these_in_ωB97M-V_eV": 3.27}, {"ion pair": "e⁻ + V(NH2) → V⁺ + NH2⁻ + e⁻", "eV": {"ωB97M-V": 9.28, "PBE0-D3(BJ)": 9.61, "r²SCAN-D4": 9.8, "B2GP-PLYP-D3(BJ)": 9.27, "CCSD(T)": 9.5}, "agreement": "They agree on its sign, and span 0.53 eV (6% of ωB97M-V's).", "of_which_eV": {"zero-point": -0.13, "spin–orbit": 0.0}}]}], "notes": ["In ωB97M-V the lowest dissociative ionisation here is e⁻ + V(NH2) → V⁺ + NH2 + 2 e⁻, at 9.95 eV. It's the lowest in the other methods too.", "In ωB97M-V the lowest dissociative attachment here is e⁻ + V(NH2) → V + NH2⁻, at 2.66 eV. Another is lower in PBE0-D3(BJ) and r²SCAN-D4."]}, "structures": [{"species": "V(NH2)", "spin": "quintet", "⟨S²⟩_in_ωB97M-V": 6.01, "spins_relaxed": ["singlet", "triplet", "quintet"], "electronic_energies_of_other_low_spins_over_this_one_eV": {"triplet": {"ωB97M-V": 0.4, "PBE0-D3(BJ)": 0.71, "r²SCAN-D4": 0.72, "B2GP-PLYP-D3(BJ)": 0.48, "note": "This is a mixture of spins (⟨S²⟩ is 2.86 in ωB97M-V), so the pure triplet's gap may differ much."}}, "starts_relaxed": {"by the learned potential": 30, "by DFT": 15}, "in_ωB97X-D3(BJ)": {"parts": [{"part": "V", "count": 1, "Hirshfeld_charge_e": 0.2, "Hirshfeld_spin": 3.97}, {"part": "NH2", "count": 1, "distances_Å": {"V–N": 1.879}, "Hirshfeld_charge_e": -0.2, "Hirshfeld_spin": 0.03}], "zero_point_energy_eV": 0.644, "harmonic_wavenumbers_cm⁻¹": "469 507 664 1564 3544 3632", "atoms_Å": "V 0.000 0.000 0.000; N 0.971 -0.616 1.485; H 1.675 -0.092 1.991; H 0.878 -1.529 1.915"}}, {"species": "V(NH2)⁺", "spin": "quartet", "⟨S²⟩_in_ωB97M-V": 3.79, "spins_relaxed": ["doublet", "quartet", "sextet"], "starts_relaxed": {"by the learned potential": 18, "by DFT": 5}, "in_ωB97X-D3(BJ)": {"parts": [{"part": "V", "count": 1, "Hirshfeld_charge_e": 1.0, "Hirshfeld_spin": 3.06}, {"part": "NH2", "count": 1, "distances_Å": {"V–N": 1.821}, "Hirshfeld_charge_e": 0.0, "Hirshfeld_spin": -0.06}], "zero_point_energy_eV": 0.661, "harmonic_wavenumbers_cm⁻¹": "565 658 749 1582 3514 3598", "atoms_Å": "V 0.000 0.000 0.000; N 0.945 -0.600 1.437; H 1.658 -0.078 1.940; H 0.852 -1.515 1.870"}}, {"species": "V(NH2)⁻", "spin": "quartet", "⟨S²⟩_in_ωB97M-V": 3.82, "spins_relaxed": ["doublet", "quartet", "sextet"], "starts_relaxed": {"by the learned potential": 24, "by DFT": 6}, "in_ωB97X-D3(BJ)": {"parts": [{"part": "V", "count": 1, "Hirshfeld_charge_e": -0.66, "Hirshfeld_spin": 2.98}, {"part": "NH2", "count": 1, "distances_Å": {"V–N": 1.931}, "Hirshfeld_charge_e": -0.34, "Hirshfeld_spin": 0.02}], "zero_point_energy_eV": 0.622, "harmonic_wavenumbers_cm⁻¹": "338 461 575 1545 3514 3605", "atoms_Å": "V 0.000 0.000 0.000; N 0.997 -0.619 1.534; H 1.696 -0.087 2.041; H 0.909 -1.532 1.967"}}], "notes_on_the_results": {"doubts": ["The methods disagree on the spin of V: the sextet is lower in PBE0-D3(BJ) and r²SCAN-D4, by up to 0.53 eV. The relaxed V is taken as the quartet in every method."]}, "run_times": ["search over shapes, conformers and spins, with the learned potential OrbMol-v2 (4 atoms): 16 s on 4 vCPUs (AMD EPYC).", "ωB97X-D3(BJ) relaxations of a neutral species, with its vibrations, and its single points in four functionals and with spin–orbit coupling, and its ions at that structure, its Hartree–Fock orbitals and its dipole in small fields, in PySCF, 3 runs (1 to 4 atoms): 36 to 558 s each on 4 vCPUs (AMD EPYC).", "CCSD(T) in a quadruple-zeta basis, in PySCF, 9 runs (1 to 4 atoms): 9 to 210 s each on 4 vCPUs (AMD EPYC).", "search over the ions' shapes, conformers and spins, with the learned potential OrbMol-v2, 2 runs (3 to 4 atoms): 16 to 23 s each on 4 vCPUs (AMD EPYC).", "ωB97X-D3(BJ) relaxations of a cation, with its vibrations, and its single points in four functionals and with spin–orbit coupling, in PySCF, 3 runs (1 to 4 atoms): 22 to 144 s each on 4 vCPUs (AMD EPYC).", "ωB97X-D3(BJ) relaxations of an anion, with its vibrations, and its single points in four functionals and with spin–orbit coupling, in PySCF, 3 runs (1 to 4 atoms): 26 to 194 s each on 4 vCPUs (AMD EPYC)."]}